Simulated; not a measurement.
{"formula": "Au8In2Sn", "space_group": "Immm", "property": "Bader charges", "method": {"name": "r²SCAN, with Bader's analysis of the density", "program": "our DFT code", "known_error": "In our tests on over 100 crystals, our DFT code's and VASP's mean charges of an element differed by 0.01 e in the median, and by about 0.3 e at most, in perchlorates, where our DFT code's match a calculation with all the electrons."}, "notes": ["Sites are numbered by element in the order of the structure's list, and are given only where an element's atoms differ by 0.05 e or more.", "A Bader charge is not an oxidation state: in a salt it's usually smaller, and in an alloy it also counts how the atoms share the space.", "Our own script averages the atoms' charges, and gives any maximum of the density on a bond between two like atoms of a non-metal or metalloid to those atoms.", "Electrons between the atoms, as in an electride, count as an atom's unless the density has a maximum there.", "The values leave out spin–orbit coupling."], "values": {"mean_charges_e": {"Au": -0.32, "In": 0.9, "Sn": 0.79}, "charges_of_unlike_sites_e": {"Au1": -0.38, "Au2": -0.35, "Au3": -0.28}, "mean_basin_volumes_Å3": {"Au": 20.3, "In": 17.6, "Sn": 17.3}}, "structure": {"cell": {"a": 4.083, "b": 8.842, "c": 11.917}, "sites": [["Au", "4g", 0, 0.2499, 0], ["Au", "4i", 0, 0, 0.174], ["Au", "8l", 0, 0.2367, 0.335], ["In", "4j", 0.5, 0, 0.3544], ["Sn", "2b", 0, 0.5, 0.5]], "relaxed_in": "r²SCAN", "starting_structure": "a calculated one from the Alexandria database"}, "ground_state": {"method": "r²SCAN", "program": "our DFT code", "energy_above_hull_meV_per_atom": 36, "magnetic_order": "none"}, "notes_on_the_results": {"notes": ["The remaining notes are on the crystal's structure and ground state.", "The crystal's relaxation began in space group C2/m with 11 atoms in the primitive cell, and ended within 0.03 Å of the higher symmetry of space group Immm."]}, "run_times": {"this_property": ["Our DFT code, r²SCAN single point with Bader charges (11 atoms, 384 k-points): 18 s on 16 vCPUs (AMD EPYC)."]}}